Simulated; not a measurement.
{"formula": "K3Co2Cl2F5", "space_group": "Imm2", "property": "orbital make-up of the electronic states", "method": {"name": "r²SCAN+U (U = 2.3 eV on Co), with Löwdin's projections of the states", "program": "our DFT code", "known_error": "In our tests on eleven compounds of Cr to Ni, VASP's U, which acts on other orbitals than our DFT code's, gave the d states 1 to 9 points more of the valence edge, in one made the lowest empty state another band's, and moved the d states' centre up by up to 0.4 eV and the anion's p down by up to 0.6 in the five where those were compared, while another choice of orbitals often changes a share by 10 to 60% of itself."}, "notes": ["Our DFT code projects the states on free atoms' orbitals, made orthogonal by Löwdin's method, and our own script averages over energy, so counts and shares are approximate.", "A shell's centre is the mean energy of the middle 80% of its filled states, over all its element's atoms, and its marks are the means around their 10% and 90% points. Its count includes its share of the bonds, so a formally empty shell has one too.", "What a shell has below the lowest energy that is counted, as in the 2s bands of N, O and F, is left out, so its count can be short.", "Energies are from the valence-band top, and states are counted down to −12 eV, or −17 for K 3p. A shell may have gaps between its marks, so its centre is a mean and needn't be a level. Weight in a distant band can pull a mark far out, and the centre too.", "The U lowers the filled states of the shell that it acts on and raises the empty ones, so these figures depend on its size.", "The shares of the highest filled and the lowest empty state are means over any states that are degenerate with them. Those within 0.3 eV can differ, since a flatter band nearby can outweigh that state.", "The rest of the states lies in shells that aren't named, such as most elements' outer s, or in no orbital, as between the atoms. Most metals' empty p shells aren't projected on, so their neighbours' counts and shares take in part of that weight.", "The remaining notes are on the crystal's structure and ground state.", "In our tests on five chlorides and bromides, the gap in r²SCAN with a U was up to 1.5 eV too narrow. We have tested no fluoride, whose gap may be several eV too narrow.", "r²SCAN+U can choose the wrong magnetic order, or give one to a crystal that really has none.", "With a U, an order of the d orbitals can distort a crystal far more than it really does."], "caution": "The crystal's structure or ground state is in some doubt; see the notes after the results.", "structure": {"cell": {"a": 4.181, "b": 23.121, "c": 4.182}, "sites": [["K", "2a", 0, 0, 0], ["K", "4d", 0, 0.1672, 0.0059], ["Co", "4d", 0, 0.4131, 0.0049], ["Cl", "4d", 0, 0.3087, 0.0042], ["F", "2b", 0, 0.5, 0.0097], ["F", "4d", 0, 0.0841, 0.5042], ["F", "4d", 0, 0.4159, 0.505]], "relaxed_in": "r²SCAN+U (U = 2.3 eV on Co)", "starting_structure": "a calculated one from the Alexandria database"}, "values": {"filled_shells": {"K 3p": {"electrons_per_atom": 6.0, "centre_eV": -11.27, "lower_mark_eV": -11.4, "upper_mark_eV": -11.1}, "Co 3d": {"electrons_per_atom": 7.2, "centre_eV": -2.23, "lower_mark_eV": -5.0, "upper_mark_eV": -0.1}, "Cl 3p": {"electrons_per_atom": 5.7, "centre_eV": -1.46, "lower_mark_eV": -2.9, "upper_mark_eV": -0.7}, "F 2p": {"electrons_per_atom": 5.8, "centre_eV": -3.32, "lower_mark_eV": -5.1, "upper_mark_eV": -1.8}}, "shares_within_0.3_eV_of_the_valence_band_top_percent": {"Co 3d": 78, "F 2p": 12, "Cl 3p": 10, "the rest": 1}, "shares_within_0.3_eV_of_the_conduction_band_bottom_percent": {"Co 3d": 96, "F 2p": 3, "Cl 3p": 1, "the rest": 1}, "shares_of_the_highest_filled_state_percent": {"Co 3d": 73, "Cl 3p": 14, "F 2p": 13}, "shares_of_the_lowest_empty_state_percent": {"Co 3d": 96, "F 2p": 3, "Cl 3p": 1, "the rest": 1}}, "ground_state": {"method": "r²SCAN+U", "program": "our DFT code", "energy_above_hull_meV_per_atom": 8, "magnetic_order": "antiferromagnetic"}, "notes_on_the_results": {"notes": ["The highest energy at which K 3p holds most of the states is −10.99 eV, and the next band begins 5.10 eV above that.", "The remaining notes are on the crystal's structure and ground state.", "The crystal's structure is within 0.1 Å of space group I4/mmm.", "The crystal's relaxation began in space group I4/mmm with 12 atoms in the primitive cell, and didn't keep that symmetry.", "The electrons with a U may settle in several states, and this is the lowest that a search found in this cell."]}, "run_times": {"this_property": ["Our DFT code, r²SCAN+U single point with density of states (24 atoms, 75 k-points, 500-point k-mesh for the density of states, spin-polarised): 7.5 min on 16 vCPUs (Intel Xeon)."]}}